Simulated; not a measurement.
{"property": "core-level binding energies and their shifts (XPS)", "surface": "bare NiAl(110)", "species": "GaCl3 (gallium trichloride), adsorbed whole. Its Ga is bonded to 1 Ni of the surface; 2 of its Cl are each bonded to 1 Al of the surface.", "structure_from": "r²SCAN+rVV10 in our DFT code relaxed it, after a search with a learned potential. It's the lowest structure found in which the adsorbate stays whole, but the search also met a lower product of a reaction. In that functional it lies at -2.18 eV from the clean slab and the free adsorbate.", "series": ["Core levels after adsorption of compounds of Ga on bare NiAl(110), changing the ligands", "Core levels after adsorption of the compounds MCl3 on bare NiAl(110), changing the central atom M", "Core levels after adsorption of GaCl3 on bare silicides and aluminides, changing the compound"], "slab": "The slab was cut from the bulk crystal, with 4 atomic layers. The lowest 2 are held at the bulk's places. Here its cell has 32 Ni, 32 Al, Ga and 3 Cl in all, on 0.92 nm², which makes 1.08 of the added species per nm².", "definition": "A binding energy is the energy that takes one electron out of that atom's core shell, with the other electrons relaxed and the nuclei held, as in the main line of an X-ray photoelectron spectrum (XPS). It counts from the Fermi level. For a shift from a gas, the clean face's work function is added. A shift is this line less the other, so that a positive one is a higher binding energy. Its initial-state part is the change in the depth of the shell's Kohn–Sham level without a hole, and its final-state part is the rest, which is negative where the hole is better screened. Satellites, multiplets and vibrations are left out.", "method": "Plane-wave PAW DFT in VASP 6.6.1, in r²SCAN, RPBE and PBEsol, all on that one structure, with a cutoff of 450 eV, real-space projectors, Gaussian smearing of 0.15 eV, a Γ-centred 3×3 mesh, and the Coulomb kernel cut off across the vacuum. The PAW files are Ni, Al_GW, Ga_d and Cl_GW. Each energy is the difference of two self-consistent total energies, with and without the hole (ΔSCF). The hole is spherical and has no spin, and the rest of the core is frozen. The runs have no spin. The electron goes to the Fermi level. Our own classical correction, for a charge and its mirror image with the calculated dipole, takes out the repulsion of the hole's periodic images. Charges are Bader's, from critic2, and count the hole's own. They're only a rough guide to a shift, since a hole makes its atom's basin swell, and the border between two atoms of one element moves easily. So a species' gain of Bader electrons overstates what the hole draws from the slab, most of all where its atom is bonded to the surface. A bond here is a distance within about 0.4 Å of the sum of two covalent radii.", "scale": "The calculation gives only differences, so each functional is made to match one measured line of each element, which no shift depends on: Ga 2p3/2 at 1116.4 eV from the Fermi level in gallium (as given by the X-Ray Data Booklet); Cl 2p3/2 at 207.39 eV in HCl gas (as given by Beach, 1985); Ni 2p3/2 at 852.8 eV from the Fermi level in NiAl (as given by Hsu et al., 1988); Al 2p3/2 at 72.7 eV from the Fermi level in aluminium (as given by Preobrajenski et al., 2021).", "known_errors": "Our lab check was on faces of metals, clean and with atoms or small molecules. r²SCAN missed 19 measured shifts of the substrate's own top atoms by 0.07 eV on average, or 20% of their mean size (RPBE by 0.06 eV and PBEsol by 0.06 eV), and by 0.1 at most, and had the right sign in 15 of the 15 of 0.2 eV or more. It missed 34 binding energies by 0.20 eV on average, or 0.05% (RPBE by 0.26 eV and PBEsol by 0.27 eV), and by 0.7 at most. In a change of those from one species or surface to another it missed by 0.29 eV, or 23% of the changes' mean size. That met our own marks. It had no case like this one, with such a species on this sort of substrate, so these values' errors may be larger. The scale of Ga and Al is set in a metallic crystal, and carries over to other materials less well. On such scales r²SCAN's binding energies of gases were off from measurements by -0.1 to +0.1 eV for Sn, -1.2 to -0.3 eV for Ti, -1.1 to -0.3 eV for Cr, +0.3 to +0.4 eV for Fe and +0.2 to +0.9 eV for Co (at most 0.3%), and no other element was tested. A distance between such a line and another element's has that error too, and shifts between like compounds should be surer. On the molecules by which we chose the PAW files, r²SCAN's shifts differed on average from those of all-electron PySCF, whose whole core relaxes, by 0.04 eV for Ga (2%; 4 molecules; 0.29 eV in the final-state part alone), 0.09 eV for Cl (3%; 7 molecules; 0.03 eV in the final-state part alone), 0.08 eV for Ni (8%; 3 molecules; 0.23 eV in the final-state part alone) and 0.15 eV for Al (6%; 6 molecules; 0.09 eV in the final-state part alone). In tests on Al, Cu or Ru, a line moved by 0.02 eV on average and 0.07 at most with the holes twice as far apart, at the same coverage (6 holes, in PBEsol); by 0.01 eV on average and 0.02 at most with a finer k-mesh (6 holes, in PBEsol); by 0.04 eV on average and 0.14 at most with a cutoff of 600 eV and exact projectors (6 holes, in r²SCAN). At the top of a tall species the holes' distance moved one by 0.11 eV. No thicker slab of a metal was tested. No shift of a surface species from a free molecule was checked against measurements, and such a one also has the error of the face's vacuum level. The lines are for this coverage, and include the field of the species in the other cells. In three PBEsol tests outside metals, a quarter of the coverage moved a line by 0.14 to 0.37 eV, or 14 to 27% of the species' change to the vacuum level. A line also depends on its structure: bonds 0.02 Å shorter moved one molecule's Hf 4f by 0.22 eV.", "substrate": {"about": "Its own lines are of a hole in a supercell of 128 atoms of the bulk crystal, at the slab's calculated lattice. The scales' crystals have lattices of their own, so even a pure metal's line can differ a little from the one that sets its scale.", "binding_energy_eV": {"Ni 2p3/2": {"r²SCAN": 852.87, "RPBE": 852.87, "PBEsol": 852.87}, "Al 2p3/2": {"r²SCAN": 72.42, "RPBE": 72.48, "PBEsol": 72.46}}, "clean_face's_work_function_eV": {"r²SCAN": 4.83, "RPBE": 4.62, "PBEsol": 4.81}, "work_function_with_the_species_in_r²SCAN_eV": 5.57}, "lines": [{"line": "Ga 2p3/2", "atom": "Ga1", "which_is": "Ga in GaCl3, bonded to 3 Cl, and to Ni of the surface", "atoms_like_it_with_itself": 1, "bond_lengths_ang": {"Cl": [2.14, 2.39, 2.4], "surface Ni": [2.28]}, "height_over_the_clean_face's_outermost_heavy_atom_ang": 2.1, "binding_energy_eV": {"r²SCAN": 1117.15, "RPBE": 1117.05, "PBEsol": 1117.01}, "in_r²SCAN": {"bader_charge_without_and_with_the_hole_e": [1.11, 1.15], "species'_gain_of_bader_electrons_with_the_hole": 0.86, "correction_for_the_hole's_images_already_included_eV": -0.02}}, {"line": "Cl 2p3/2", "atom": "Cl2", "which_is": "Cl in GaCl3, bonded to Ga, and to Al of the surface", "atoms_like_it_with_itself": 2, "bond_lengths_ang": {"Ga": [2.39], "surface Al": [2.36]}, "height_over_the_clean_face's_outermost_heavy_atom_ang": 2.5, "binding_energy_eV": {"r²SCAN": 198.48, "RPBE": 198.51, "PBEsol": 198.54}, "in_r²SCAN": {"bader_charge_without_and_with_the_hole_e": [-0.72, -0.08], "species'_gain_of_bader_electrons_with_the_hole": 0.52, "correction_for_the_hole's_images_already_included_eV": -0.04}}, {"line": "Cl 2p3/2", "atom": "Cl3", "which_is": "Cl in GaCl3, bonded to Ga", "atoms_like_it_with_itself": 1, "bond_lengths_ang": {"Ga": [2.14]}, "height_over_the_clean_face's_outermost_heavy_atom_ang": 3.7, "binding_energy_eV": {"r²SCAN": 198.26, "RPBE": 198.3, "PBEsol": 198.29}, "in_r²SCAN": {"bader_charge_without_and_with_the_hole_e": [-0.57, 0.06], "species'_gain_of_bader_electrons_with_the_hole": 0.61, "correction_for_the_hole's_images_already_included_eV": -0.15}}, {"line": "Ni 2p3/2", "atom": "Ni4", "which_is": "surface Ni bonded to 6 Al and 4 Ni, and to Ga of the species", "atoms_like_it_with_itself": 1, "bond_lengths_ang": {"Al": [2.38, 2.4, 2.48, 2.48, 2.54, 2.54], "Ni": [2.74, 2.74, 2.85, 2.96], "species Ga": [2.28]}, "height_over_the_clean_face's_outermost_heavy_atom_ang": -0.2, "binding_energy_eV": {"r²SCAN": 853.19, "RPBE": 853.14, "PBEsol": 853.12}, "shifts": [{"from": "the substrate's own line", "eV": {"r²SCAN": 0.32, "RPBE": 0.27, "PBEsol": 0.25}, "initial-state_part_in_r²SCAN_eV": 0.29, "final-state_part_in_r²SCAN_eV": 0.03}], "in_r²SCAN": {"bader_charge_without_and_with_the_hole_e": [-1.92, -1.15], "correction_for_the_hole's_images_already_included_eV": 0.0}}, {"line": "Al 2p3/2", "atom": "Al5", "which_is": "surface Al bonded to 6 Ni and 2 Al, and to Cl of the species", "atoms_like_it_with_itself": 2, "bond_lengths_ang": {"Ni": [2.5, 2.5, 2.54, 2.55, 2.67, 2.68], "Al": [2.89, 2.9], "species Cl": [2.36]}, "height_over_the_clean_face's_outermost_heavy_atom_ang": 0.2, "binding_energy_eV": {"r²SCAN": 72.93, "RPBE": 72.96, "PBEsol": 72.95}, "shifts": [{"from": "the substrate's own line", "eV": {"r²SCAN": 0.51, "RPBE": 0.48, "PBEsol": 0.49}, "initial-state_part_in_r²SCAN_eV": 0.62, "final-state_part_in_r²SCAN_eV": -0.11}], "in_r²SCAN": {"bader_charge_without_and_with_the_hole_e": [1.75, 0.34], "correction_for_the_hole's_images_already_included_eV": 0.0}}], "agreement_of_the_functionals": {"shifts_whose_sign_they_agree_on": 2, "shifts_whose_sign_they_disagree_on": 0, "their_mean_span": "0.04 eV, or 11% of the shifts' mean size"}, "clean_face's_top_atoms'_binding_energies_in_r²SCAN_eV": ["Al bonded to 6 Ni and 4 Al, 0.0 Å deep: 72.25", "Ni bonded to 6 Al and 4 Ni, 0.2 Å deep: 852.50", "Al bonded to 8 Ni and 6 Al, 2.1 Å deep: 72.27", "Ni bonded to 8 Al and 6 Ni, 2.1 Å deep: 852.83"], "structure": {"about": "In Å, with z along the outward normal. The atoms with lines are numbered, and the rest of the species and the slab's nearest atoms follow.", "cell_ang": [[11.43, 0.0, 0.0], [-5.715, 8.082, 0.0], [0.0, 0.0, 20.0]], "atoms": ["Ga1 0.00 0.00 0.00", "Cl2 1.47 1.83 0.47", "Cl3 -1.38 0.00 1.64", "Ni4 -0.10 0.00 -2.27", "Al5 1.38 2.03 -1.88", "Cl 1.47 -1.84 0.46", "Al 1.38 -2.03 -1.89", "Al -1.50 0.00 -4.20", "Al 1.38 0.00 -4.16", "Al -1.51 -2.03 -2.11", "Al -1.51 2.03 -2.10", "Ni 2.81 4.03 -2.29", "Ni -0.07 4.03 -2.29", "Ni 2.86 0.00 -2.30", "Ni -0.04 2.00 -4.15", "Ni 2.79 2.02 -4.16", "Ni -0.04 -2.00 -4.15", "Ni -2.95 0.00 -2.29", "Al 4.26 2.03 -2.08", "Al 1.37 4.04 -4.17"]}, "run_times": ["the ground state of a slab in VASP, in PBEsol and then RPBE and then r²SCAN (68 atoms): 1,187 s on 16 vCPUs (AMD EPYC).", "a core hole of a slab in VASP, in PBEsol and then RPBE and then r²SCAN, 5 runs (68 atoms): 891 to 1,438 s each on 16 vCPUs (AMD EPYC, Intel Xeon)."]}